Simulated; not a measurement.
{"formula": "Nb3Ni", "space_group": "Cmmm", "property": "relaxed structure and formation energy", "method": {"name": "r²SCAN", "program": "dft", "known_error": "On alloys and other crystals with few anions or none in our tests, it missed measured formation enthalpies by 0.05 eV per atom and volumes by 1.5% on average. Its competing phases and elements may have used any of our builds. Put on one zero, their energies agreed within 0.13 meV per atom in nine of ten, but about one magnetic run in fifty ended in another state."}, "notes": ["A learned potential took the relaxation's first steps, and DFT finished it. No distortion of lower symmetry was looked for, except any that an order of spins or orbitals brings, so the crystal may be unstable against one.", "The hull is built from a list of measured and predicted phases of these elements, in the same method. Most of those were relaxed by a learned potential and then loosely by DFT, which in a few left the potential's cell as it was.", "In our tests the cohesive energies of 22 transition metals missed by 0.4 eV per atom on average, and a compound carries its elements' errors in proportion.", "The states at the Fermi level are averaged over about 0.1 eV.", "A label such as Nb1 counts that element's sites, in the structure's order.", "The formation energy is relative to bcc Nb and ferromagnetic fcc Ni."], "structure": {"cell": {"a": 3.468, "b": 4.274, "c": 8.668}, "sites": [["Nb", "2a", 0, 0, 0], ["Nb", "4l", 0, 0.5, 0.278], ["Ni", "2d", 0, 0, 0.5]], "relaxed_in": "r²SCAN", "before_relaxation": {"source": "a guess, made by putting other elements into another crystal's structure, and relaxing or resizing it with learned potentials", "space_group": "Cmmm", "cell": {"a": 3.463, "b": 4.361, "c": 8.69}, "sites": [["Nb", "2a", 0, 0, 0], ["Nb", "4l", 0, 0.5, 0.2764], ["Ni", "2d", 0, 0, 0.5]]}}, "values": {"formation_energy_eV_per_atom": -0.061, "energy_above_hull_meV_per_atom": 66, "cohesive_energy_eV_per_atom": 6.05, "band_gap_eV": 0.0, "states_at_fermi_level_per_eV_per_atom": 0.81, "unenhanced_sommerfeld_coefficient_mJ_per_K2_per_mol_of_atoms": 1.9, "density_g_per_cm3": 8.72, "volume_Å3_per_atom": 16.06, "magnetic_order": "none", "dimensions_of_bonding": 3, "is_polar": false, "nearest_neighbours_Å": {"Nb–Ni": 2.59, "Nb–Nb": 2.75}, "neighbours": {"Nb1": "14 Nb at 2.75 to 3.47 Å", "Nb2": "4 Ni (2 at 2.59 and 2 at 2.88 Å) and 10 Nb at 2.75 to 3.47 Å", "Ni": "8 Nb (4 at 2.59 and 4 at 2.88 Å) and 4 Ni at 2.75 Å [cuboctahedron]"}, "lowest_mixture_of_other_formulas": [{"formula": "Nb2Ni", "space_group": "I4/mcm", "share_of_atoms": 0.75, "formation_energy_eV_per_atom": -0.169, "structure_is_by_analogy": true}, {"formula": "Nb", "share_of_atoms": 0.25}], "energy_above_that_mixture_meV_per_atom": 66}, "notes_on_the_results": {"notes": ["Another structure of this formula, one built by analogy with a form of Nb₃Pt, in space group Pm-3n, lies 6 meV per atom below the crystal. That structure has a formation energy of −0.068 eV per atom and 16.3 Å³ per atom, and is listed with 8 atoms in its primitive cell. On its own mesh of k-points, that structure's gap is zero in r²SCAN.", "The relaxed crystal is itself among the listed phases, one built by analogy with a form of Nb₃Pd.", "No lower state came from starting with parallel or opposed spins."]}, "run_times": {"relaxation_and_ground_state": ["The learned potential PET-OMat, first guess at the structure, which DFT may not use (4 atoms): 9 s on 4 vCPUs (AMD EPYC).", "r²SCAN single point, 16 runs: from 6 s (4 atoms, 128 k-points, spin-polarised) to 25 s (8 atoms, 256 k-points, spin-polarised, light settings) on 4 vCPUs, summing to 3.2 min.", "r²SCAN relaxation (4 atoms, 576 k-points, 6 steps): 11 s on 4 vCPUs (AMD EPYC).", "r²SCAN relaxation (4 atoms, 3,200 k-points, 5 steps): 18 s on 16 vCPUs (AMD EPYC).", "r²SCAN single point with band energies (4 atoms, 726 k-points, bands at 553 k-points): 16 s on 4 vCPUs (AMD EPYC).", "Together these used 20 vCPU-minutes."]}}